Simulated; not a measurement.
{"formula": "BiScTe3", "space_group": "R3m", "property": "point defect", "of": {"defect": "Pb on Bi's site"}, "method": {"name": "HSE06 supercell at one k-point, with the atoms held where r²SCAN+rVV10 left them after a search in PBEsol, and corrected for its size", "program": "VASP 6.6.1, with our DFT code for the band gap and the permittivities, and pydefect 0.10.1 for the correction", "known_error": "Only two deep acceptors' levels were checked, which were 0.06 and 0.13 eV deeper than measured."}, "notes": ["Charges from +1 to −1 were calculated, in a supercell of 50 atoms whose images lie 11.2 Å apart. There, at one mean-value k-point, away from Γ, VASP relaxed eight defect structures with PBEsol, and then, with r²SCAN+rVV10, the best at each charge that the defect held. A relaxation stops, often at its first step in the second functional, once it is predicted to gain under 4 meV more in the first or 8 meV in the second, and that gain is counted. One that runs out of steps may have up to 50 meV left. The size correction (after Kumagai and Oba) uses a static permittivity of 17 to 43 by axis.", "Spin–orbit coupling is left out, and could move a level in the 6p shell of Pb by half an eV or more, though hardly one in its 6s shell.", "Only the nearest neighbours are listed, so longer bonds may be left out.", "A shallow level's depth isn't the hybrid's own, since the model takes its mass and permittivity from the study in r²SCAN.", "The remaining notes are on the crystal's structure and ground state.", "Without spin–orbit coupling, the gap in r²SCAN+rVV10 of a compound of Pb, Bi or Po can be far wider than the real one, as it is in PbTe and Bi₂Te₃.", "With spin–orbit coupling a gap in r²SCAN+rVV10 is usually too narrow, so it needn't be nearer the real one than the gap without."], "caution": "Some of these results are doubtful; see the notes after them.", "values": {"host_band_gap_eV": 1.29, "stable_charges": [0, -1], "transition_levels": [{"charges": "0/-1", "above_valence_band_eV": 0.0, "below_conduction_band_eV": 1.29, "kind": "shallow acceptor"}]}, "structure": {"cell": {"a": 4.248, "c": 30.965}, "sites": [["Bi", "3a", 0, 0, 0], ["Sc", "3a", 0, 0, 0.2038], ["Te", "3a", 0, 0, 0.3895], ["Te", "3a", 0, 0, 0.5946], ["Te", "3a", 0, 0, 0.8221]], "relaxed_in": "r²SCAN+rVV10", "starting_structure": "a calculated one, made by putting other elements into a structure from the Materials Project or the Crystallography Open Database and relaxing it with the learned potential PET-OMat"}, "ground_state": {"method": "r²SCAN+rVV10", "program": "our DFT code", "energy_above_hull_meV_per_atom": 23, "magnetic_order": "none"}, "notes_on_the_results": {"notes": ["VASP then ran HSE06 on two of the defect's structures and on the perfect cell, with the atoms held. Those are the states that were stable in r²SCAN or might become so, and the hybrid hasn't tested any other charge. The valence-band top is the perfect cell's highest level, moved by r²SCAN's step from its k-point to the true top, and the gap of 1.3 eV is HSE06's by our DFT code. Spin–orbit coupling is left out, and may narrow that gap by up to about 1 eV.", "As the Fermi level rises through the gap, the defect's charge goes from 0 to −1. (0/−1) is shallow: no deeper state of its hole was found, and a hydrogen-like model with a calculated band mass of 0.59 free-electron masses binds it by under 0.01 eV. No positive state was found to be stable in the gap.", "Counting from the valence-band top, the study from r²SCAN+rVV10's energies, in the same gap, has (0/−1) shallow, under 0.01 eV from the valence-band top by a hydrogen-like model.", "At a charge of −1, it has 6 Te at 3.07 to 3.34 Å, where Bi had 6 Te at 3.01 to 3.32 Å.", "In HSE06 some of the charge is in a band at a charge of 0, so that state is left out.", "These further numbers aren't settled. A state at a charge of 0 isn't counted, since some of the charge is in a band. If it is counted, then by HSE06's own states, at 0 and −1, (0/−1) lies 0.20 eV inside the valence band. The energy of so spread a hole depends on the cell. At its one k-point, the perfect crystal's highest filled level lies 0.41 eV below the valence-band top, and the hole gains up to 0.08 eV by exchange with itself."]}, "run_times": {"this_property": ["Our DFT code, r²SCAN single point, 2 runs (5 atoms): 5 s (64 k-points) and 17 s (338 k-points) on 4 vCPUs (Intel Xeon).", "Our DFT code, r²SCAN single point with band energies, 5 runs (5 atoms): from 4 s (121 k-points, bands at 4 k-points) to 8 s (64 k-points, bands at 49 k-points) on 4 vCPUs, summing to 30 s.", "Our DFT code, HSE06 single point with band energies (5 atoms, 100 k-points, bands at 3 k-points): 93 s on 16 vCPUs (AMD EPYC).", "Our DFT code, r²SCAN DFPT Γ-point phonons, permittivity and Born charges with their ground state (5 atoms, 169 k-points, further k-points of its own for the field's response): 38 s on 16 vCPUs (AMD EPYC).", "pydefect, finite-size charge corrections, 8 runs: 2 to 3 s each on 4 vCPUs, summing to 18 s.", "Its runs, timed or not, include those on the perfect crystal, and the semilocal search for the defect's structures."]}}